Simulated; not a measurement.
{"formula": "Y3Ni2Si4", "space_group": "C2/m", "property": "relaxed structure and formation energy", "method": {"name": "r²SCAN", "program": "dft", "known_error": "On alloys and other crystals with few anions or none in our tests, it missed measured formation enthalpies by 0.05 eV per atom and volumes by 1.5% on average. Its competing phases and elements may have used any of our builds. Put on one zero, their energies agreed within 0.13 meV per atom in nine of ten, but about one magnetic run in fifty ended in another state."}, "notes": ["A learned potential took the relaxation's first steps, and DFT finished it. No distortion of lower symmetry was looked for, except any that an order of spins or orbitals brings, so the crystal may be unstable against one.", "The hull is built from a list of measured and predicted phases of these elements, in the same method. Most of those were relaxed by a learned potential and then loosely by DFT, which in a few left the potential's cell as it was.", "In our tests the cohesive energies of 22 transition metals missed by 0.4 eV per atom on average, and a compound carries its elements' errors in proportion.", "The states at the Fermi level are averaged over about 0.1 eV.", "A label such as Y1 counts that element's sites, in the structure's order.", "The formation energy is relative to hcp Y (ferromagnetic in r²SCAN, unlike the real metal; the moments lower that metal by about 40 meV per Y atom), ferromagnetic fcc Ni and diamond Si."], "caution": "Some of these results are doubtful; see the notes after them.", "structure": {"cell": {"a": 10.671, "b": 3.945, "c": 7.981, "beta": 99.78}, "sites": [["Y", "2a", 0, 0, 0], ["Y", "4i", 0.3364, 0, 0.3388], ["Ni", "4i", 0.3917, 0, 0.7213], ["Si", "4i", 0.0573, 0, 0.3822], ["Si", "4i", 0.2814, 0, 0.9318]], "relaxed_in": "r²SCAN", "before_relaxation": {"source": "a guess, made by putting other elements into another crystal's structure, and relaxing or resizing it with learned potentials", "space_group": "C2/m", "cell": {"a": 10.651, "b": 3.928, "c": 7.983, "beta": 99.85}, "sites": [["Y", "2a", 0, 0, 0], ["Y", "4i", 0.3363, 0, 0.3387], ["Ni", "4i", 0.391, 0, 0.7209], ["Si", "4i", 0.0578, 0, 0.3817], ["Si", "4i", 0.283, 0, 0.9332]]}}, "values": {"formation_energy_eV_per_atom": -0.886, "energy_above_hull_meV_per_atom": 6, "cohesive_energy_eV_per_atom": 5.37, "band_gap_eV": 0.0, "states_at_fermi_level_per_eV_per_atom": 0.43, "unenhanced_sommerfeld_coefficient_mJ_per_K2_per_mol_of_atoms": 1.02, "density_g_per_cm3": 4.98, "volume_Å3_per_atom": 18.39, "magnetic_order": "none", "dimensions_of_bonding": 3, "is_polar": false, "nearest_neighbours_Å": {"Ni–Si": 2.21, "Y–Ni": 3.01, "Y–Si": 3.01}, "neighbours": {"Y1": "8 Si (2 at 3.01, 4 at 3.03 and 2 at 3.14 Å) and 4 Ni at 3.05 Å", "Y2": "4 Ni (1 at 3.01, 1 at 3.02 and 2 at 3.11 Å) and 8 Si at 3.04 to 3.20 Å", "Ni": "3 Si (1 at 2.21 and 2 at 2.24 Å) and 6 Y at 3.01 to 3.11 Å", "Si1": "2 Ni at 2.24 Å, 1 Si at 2.41 Å and 6 Y (1 at 3.01, 4 at 3.05 and 1 at 3.06 Å)", "Si2": "1 Ni at 2.21 Å, 2 Si at 2.40 Å and 6 Y at 3.03 to 3.20 Å"}, "shortest_distances_of_other_pairs_Å": {"Y–Y": 3.94, "Ni–Ni": 3.94}, "lowest_mixture_of_other_formulas": [{"formula": "Y3NiSi3", "space_group": "C2/m", "share_of_atoms": 0.389, "formation_energy_eV_per_atom": -0.897, "structure_is_from": "our own calculations"}, {"formula": "Y2NiSi3", "space_group": "P6/mmm", "share_of_atoms": 0.333, "formation_energy_eV_per_atom": -0.901, "structure_is_by_analogy": true}, {"formula": "YNi2Si2", "space_group": "I4/mmm", "share_of_atoms": 0.278, "formation_energy_eV_per_atom": -0.873, "structure_is_from": "the Materials Project"}], "energy_above_that_mixture_meV_per_atom": 6}, "notes_on_the_results": {"notes": ["Learned potentials relaxed some other structures of this formula and put them higher, and DFT didn't calculate them, so one may still be lower.", "The relaxed crystal is itself among the listed phases, one built by analogy with a form of Y₃Ni₂Ga₄.", "No lower state came from starting with parallel or opposed spins."]}, "run_times": {"relaxation_and_ground_state": ["The learned potential PET-OMat, first guess at the structure, which DFT may not use (9 atoms): 8 s on 4 vCPUs (AMD EPYC).", "r²SCAN single point, 4 runs (9 atoms): from 10 s (200 k-points, light settings) to 13 s (240 k-points, light settings) on 4 vCPUs (AMD EPYC), summing to 46 s.", "r²SCAN single point, 9 runs: from 6 s (9 atoms, 200 k-points, spin-polarised, light settings) to 23 s (18 atoms, 120 k-points, spin-polarised, light settings) on 16 vCPUs (AMD EPYC), summing to 2.0 min.", "r²SCAN relaxation (9 atoms, 240 k-points, 6 steps): 8 s on 16 vCPUs (AMD EPYC).", "r²SCAN single point with band energies (9 atoms, 300 k-points, bands at 424 k-points): 13 s on 16 vCPUs (AMD EPYC).", "Together these used 41 vCPU-minutes."]}}